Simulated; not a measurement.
{"formula": "NaPrO2", "space_group": "I4_1/amd", "property": "point defect", "of": {"defect": "Pr on Na's site"}, "method": {"name": "r²SCAN supercell at one k-point, searched from several starting structures in PBEsol, corrected for its size, and set against HSE06's band edges, with the 4f electrons of Pr held in the core, as many as Pr³⁺ has", "program": "VASP 6.6.1, with our DFT code for the band edges and the permittivity, and pydefect 0.10.1 for the correction", "known_error": "This sort of defect wasn't checked systematically, but donors' levels deeper than 0.1 eV were 0.4 eV from measured ones on average, and anion vacancies' 0.6 eV; any level at which the 4f shell of Pr gains or loses an electron is missing, and so is any charge that needs one; formation energies were 0.5 eV off for Schottky and Frenkel pairs, nearly all in halides, and a like calculation of neutral oxygen vacancies was 0.8 eV off."}, "notes": ["Charges from +2 to 0 were calculated, in a supercell of 64 atoms whose images lie 9.6 Å apart. There, at one mean-value k-point, away from Γ, VASP relaxed ten defect structures with PBEsol, and then, with r²SCAN, the best at each charge that the defect held. A relaxation stops, often at its first step in the second functional, once it is predicted to gain under 4 meV more in the first or 8 meV in the second, and that gain is counted. One that runs out of steps may have up to 50 meV left. The size correction (after Kumagai and Oba) uses a static permittivity of 14 to 27 by axis.", "Aligned by the mean electrostatic potential, HSE06's valence-band top lies 0.74 eV below r²SCAN's, and its conduction-band bottom 0.11 eV above r²SCAN's, whose gap is 3.89 eV with the supercell's settings. The 4f electrons of Pr are held in the core, so any band edge, level or trapping that they would bring is left out. Unless it is said below, a deep level stays put while those edges move, so its depth changes by that edge's shift.", "The competing phases have Pr only as trivalent, so a real phase with another valence could raise the defect's least cost.", "The remaining notes are on the crystal's structure and ground state.", "Pr is calculated as trivalent, with its 4f electrons held in the core, so their moment and levels are left out. Its PAW file is pslibrary's, regenerated with an added f projector that was set by agreement with VASP.", "Pr's filled 4f level can really lie above the anions' bands, and narrow the gap greatly.", "The gap in r²SCAN is usually too narrow, unless a real 4f level lies inside it."], "caution": "Some of these results are doubtful; see the notes after them.", "values": {"host_band_gap_eV": 4.74, "stable_charges": [2, 1], "further_charges_may_be_stable": true, "transition_levels": [{"charges": "+2/+1", "above_valence_band_eV": null, "below_conduction_band_eV": null}], "formation_energy_with_fermi_level_at_valence_band_top_eV": {"+2": -5.86, "+1": null}, "formation_energy_with_fermi_level_in_mid_gap_eV": -1.12, "growth_for_these_energies": {"favours_the_defect": "most", "chemical_potentials_from_elements_at_0_K_eV": {"Pr": -1.71, "Na": 0.0}, "in_equilibrium_with": ["elemental Na", "solid Pr₂O₃ from the Materials Project"]}, "opposite_growth": {"chemical_potentials_from_elements_at_0_K_eV": {"Pr": -7.58, "Na": -1.48}, "in_equilibrium_with": ["O₂ gas at 1000 K and 1 bar", "solid Na₂O from the Materials Project"], "adds_to_formation_energy_eV": 4.38}, "unpaired_electrons_outside_4f_shells": {"+2": 0, "+1": 1}}, "structure": {"origin_choice": 2, "cell": {"a": 4.784, "c": 11.135}, "sites": [["Na", "4a", 0, 0.75, 0.125], ["Pr", "4b", 0, 0.25, 0.375], ["O", "8e", 0, 0.25, 0.156]], "relaxed_in": "r²SCAN", "starting_structure": "a calculated one from the Materials Project"}, "ground_state": {"method": "r²SCAN", "program": "our DFT code", "energy_above_hull_meV_per_atom": 0, "magnetic_order_without_4f_moments": "none"}, "notes_on_the_results": {"notes": ["It isn't known whether the defect can turn negative.", "At a charge of +2, it has 6 O at 2.37 to 2.78 Å, where Na had 4 O at 2.42 Å. At a charge of +1 the defect has the localised electron. 49% of its orbital is on one Pr, with 34% in all on four more Pr nearby. The first Pr's 6 bonds to O, of 2.37 to 2.78 Å, change by between −0.12 and +0.25 Å.", "The following capture's numbers are only for information, and aren't settled, since the energy of one of its two charges isn't. At a charge of +1 the defect can capture a hole from the valence-band top, which frees 3.87 eV. The atoms then move, by 2.3 amu^½ Å in mass-weighted distance, and give 0.91 eV to phonons, so the emission peaks at 2.96 eV. Of that relaxation, 0.41 eV is the correction for the cell's size, mostly for the ions' polarisation beyond it. The motion and its forces are only those within the cell. By the forces that set off that motion, the phonons' mean energy is 51 meV, and so the Huang–Rhys factor is 18. That makes the band 0.50 eV wide at half its height in the cold, and 0.58 eV at 300 K. The two states' parabolas cross 2.4 eV up, which is the classical barrier to capture without light. Any error in HSE06's gap passes into these energies.", "These further numbers aren't settled. By r²SCAN's own states, at +2, +1 and 0, without the trapped one, (+1/0) lies 0.06 eV below the conduction-band bottom.", "At a charge of +1 the electron is loosely trapped. In our tests such ones came out up to 1.1 eV deeper than in HSE06, so that charge's energy and levels aren't settled. Whether a charge more negative than +1 is stable isn't known, since that turns on an energy that this method can't give.", "These numbers aren't settled, and are only for information. With the Fermi level at the valence-band top, the formation energy came out at −1.98 eV at a charge of +1 and 2.73 eV or less at 0. A bound isn't a run's energy, but that of the next charge with a weakly bound carrier added. A localised carrier's energy is from an orbital of the distorted cell without it, and moves with its band edge from r²SCAN to HSE06. Counted from the valence-band top, the runs put the level (+2/+1) at 3.87 eV.", "O₂ is taken as no richer than at 1000 K and 1 bar, and all else is at 0 K. With the Fermi level less than 2.93 eV above the valence-band top its energy is below zero, so it would form until it had pushed the Fermi level back.", "Only the nearest neighbours are listed, so longer bonds may be left out. HSE06 often makes so wide a gap too narrow, by a few tenths of an eV or, in the widest, by over 2 eV, so levels may lie further from one edge or both than is given, and one just inside the true gap may be missed. The edges' error also passes into the formation energies of charged states, and of those with a shallow or localised carrier.", "The remaining notes are on the crystal's structure and ground state.", "Learned potentials relaxed some other structures of this formula and put them higher, and DFT didn't calculate them, so one may still be lower."]}, "run_times": {"this_property": ["Our DFT code, r²SCAN single point (8 atoms, 75 k-points): 6 s on 4 vCPUs (Intel Xeon).", "Our DFT code, HSE06 single point with band energies (8 atoms, 75 k-points, bands at 2 k-points): 24 s on 16 vCPUs (AMD EPYC).", "Our DFT code, r²SCAN single point with band energies (8 atoms, 147 k-points, bands at 4 k-points): 8 s on 4 vCPUs (Intel Xeon).", "Our DFT code, r²SCAN DFPT Γ-point phonons, permittivity and Born charges with their ground state (8 atoms, 75 k-points, 144-point k-mesh for the field's response in a reduced basis, 384-point k-mesh for the sum of the electric susceptibility): 3.3 min on 4 vCPUs (AMD EPYC).", "pydefect, finite-size charge corrections, 14 runs: 2 to 8 s each on 4 vCPUs (Intel Xeon), summing to 49 s.", "Its runs, timed or not, include those on the perfect crystal, and any on an element, but not those behind its hull of competing phases."]}}